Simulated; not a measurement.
{"formula": "MgRu4Si3", "space_group": "P4/mmm", "property": "plasma frequency and Fermi velocity", "method": {"name": "r²SCAN", "program": "The DFT code and BoltzTraP2 26.3.1", "known_error": "In our tests on 28 metals, its plasma frequencies missed the measured ones by 13% in the median and were mostly too high, most of all in the magnets Fe and FeSn, at 1.7 and 2.6 times the measured."}, "notes": ["BoltzTraP2 interpolated the bands from 468 irreducible k-points. The sums over the Fermi surface are at 300 K, without spin–orbit coupling. The plasma frequency is Drude's, unscreened. All electrons are taken to have one mean free path λ, which isn't calculated. Correlations that make electrons heavier are left out."], "structure": {"cell": {"a": 4.145, "c": 5.912}, "sites": [["Mg", "1a", 0, 0, 0], ["Ru", "4i", 0, 0.5, 0.263], ["Si", "1b", 0, 0, 0.5], ["Si", "1c", 0.5, 0.5, 0], ["Si", "1d", 0.5, 0.5, 0.5]], "relaxed_in": "r²SCAN", "starting_structure": "a calculated one from the Alexandria database"}, "values": {"plasma_frequency_eV": 6.24, "rms_fermi_velocity_1e5_m_per_s": 6.69, "resistivity_times_mean_free_path_1e-16_ohm_m2": 9.8, "lowest_plasma_frequency_eV": 5.95, "highest_plasma_frequency_eV": 6.38, "resistivity_times_mean_free_path_along_best_axis_1e-16_ohm_m2": 9.48, "resistivity_times_mean_free_path_along_worst_axis_1e-16_ohm_m2": 10.5}, "ground_state": {"method": "r²SCAN", "program": "dft", "energy_above_hull_meV_per_atom": 0, "magnetic_order": "none"}, "notes_on_the_results": {"notes": ["The plasma frequency is 6.38 eV in the ab plane and 5.95 along c, with a root mean square of 6.24. On their own k-mesh, these sums have 0.42 states per eV and atom at the Fermi level.", "The resistivity times λ is 9.48 × 10⁻¹⁶ Ω m² in the ab plane and 10.5 along c, with a harmonic mean of 9.80."]}, "run_times": {"this_property": ["r²SCAN single point with band energies, 2 runs (8 atoms, 490 k-points): 10 s (bands at 84 k-points) and 15 s (bands at 189 k-points) on 4 vCPUs (AMD EPYC).", "r²SCAN single point with band energies, 3 runs (8 atoms, 490 k-points): from 7 s (bands at 320 k-points) to 8 s (bands at 468 k-points) on 16 vCPUs (AMD EPYC), summing to 22 s.", "BoltzTraP2, band interpolation and Boltzmann transport, 3 runs (8 atoms, 7 bands): from 10 s (189 irreducible k-points) to 12 s (468 irreducible k-points) on 4 vCPUs (AMD EPYC), summing to 34 s.", "Together these used 9.8 vCPU-minutes."]}}